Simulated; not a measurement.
{"formula": "YRhSbO", "space_group": "P4/nmm", "property": "optical response and colour of a metal", "method": {"name": "r²SCAN", "program": "dft", "known_error": "In our tests on 21 metals, its reflectance near 633 nm missed the measured one by 4 percentage points in the median, but by 19 to 28 in copper, TiN and AuAl₂, and in an earlier test by 38 in VN."}, "notes": ["The spectrum is that of independent particles, without local fields or spin–orbit coupling. The free electrons' damping isn't calculated, but taken as 0.1 eV. The transitions between bands are smeared by 0.1 eV, and their lifetimes, which would smooth peaks and dips, are left out.", "A reflectance is a flat surface's at normal incidence, and the colour is that of its mirror reflection in daylight. They and ε are means over polarisations. The film is free-standing and has that mean ε, and the sunlight is AM1.5G. The sphere is far smaller than the wavelength, and a value for a range is a mean over photon energy. The dip is the lowest clear local minimum from 390 to 750 nm, and its place is only rough.", "The lowest plasmon is taken as the first energy at which ε₁ rises through zero with an ε₂ under 2, or under 5 if that zero is sharp. The strongest peak of energy loss can lie far higher. Over 8 eV ε₁ often grazes zero, so the plasmon can be many eV wide, and another zero could have counted. Its energy hasn't been tested against measurement."], "structure": {"origin_choice": 2, "cell": {"a": 4.1, "c": 8.706}, "sites": [["Y", "2c", 0.25, 0.25, 0.3843], ["Rh", "2a", 0.75, 0.25, 0], ["Sb", "2c", 0.25, 0.25, 0.8214], ["O", "2b", 0.75, 0.25, 0.5]], "relaxed_in": "r²SCAN", "starting_structure": "a guess, made by putting other elements into a known structure and scaling its cell"}, "values": {"unscreened_plasma_energy_of_free_electrons_eV": 3.16, "least_unscreened_plasma_energy_over_polarisations_eV": 0.65, "polarisation_of_plasmon_and_onset": "across c", "lowest_plasmon_eV": 14.21, "interband_onset_eV": null, "reflectance_percent": {"450 nm": 40, "550 nm": 43, "633 nm": 41, "650 nm": 39}, "permittivity_at_633_nm": {"ε1": 13, "ε2": 12}, "dip_in_reflectance": {"wavelength_nm": 410, "reflectance_percent": 34}, "interband_ε2": {"0.5 eV": 7.9, "0.75 eV": 7.9, "1 eV": 10, "1.25 eV": 8.2, "1.5 eV": 7.1, "2 eV": 13, "3 eV": 8.7, "5 eV": 7.3}, "colour_CIELAB": {"L*": 72, "a*": -2, "b*": 3, "C*": 3}, "sunlight_absorbed_by_an_opaque_piece_percent": 59, "daylight_through_a_10_nm_film_percent": 33, "width_of_hyperbolic_range_eV": 0.38, "absorption_of_a_small_sphere_in_water_um2_per_um3": {"400 to 700 nm": 14, "700 to 1350 nm": 6.9}, "mean_interband_ε2_from_800_to_2500_nm": 8.3}, "ground_state": {"method": "r²SCAN", "program": "dft", "energy_above_hull_meV_per_atom": 99, "magnetic_order": "none"}, "notes_on_the_results": {"notes": ["The free electrons' plasma energy is 3.16 eV (3.8 across c and 0.7 along c). The plasmon is given for light polarised across c, where the crystal conducts best. That polarisation's ε₁ first rises through zero at 1.09 eV, but with an ε₂ of 12 that is too damped to count as a plasmon. The lowest zero that is sharp, or has little loss, is the plasmon at 14.21 eV.", "Up to 8 eV, the mean ε₂ of the transitions between bands has 5 peaks, of which the lowest in energy and the most prominent are 10 at 1.0 eV, 13 at 2.1 eV, 11 at 3.3 eV and 10 at 4.5 eV. For light polarised across c, the ε₂ of the transitions between bands is already over 1 at 0.3 eV, the lowest energy that is looked at, so no onset is given. A clear window, in which it stays under 1 just above the plasmon, is looked for only where the plasmon lies under 5 eV.", "At 633 nm, depending on the polarisation, it reflects 44% across c and 36% along c, a contrast of 9 points by the unrounded values.", "Between 0.5 and 5 eV, a small sphere of it in water absorbs with its most prominent peak at 3.78 eV, where its cross-section for each volume is 55 μm² per μm³ and ε is −2.2 + 4.8i for the polarisation that absorbs most. The sphere's plasmon needs ε₁ near −3.5 and a small ε₂.", "From 0.3 eV, the lowest energy that is looked at, to 0.68 eV the crystal is hyperbolic: ε₁ is negative for one polarisation and positive for another, and in both larger in size than ε₂. The loss matters least at 0.36 eV, where ε is −87 + 44i across c and 11 + 2.0i along c. Its upper end is set by the negative ε₁, and just beyond it ε is −14 + 15i across c."]}, "run_times": {"this_property": ["r²SCAN single point with independent-particle optics (8 atoms, 432 k-points, 114 bands, k·p interpolation between the k-points): 75 s on 4 vCPUs (AMD EPYC)."]}}